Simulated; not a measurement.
{"formula": "BeSnAs2", "space_group": "I-42d", "property": "point defect", "of": {"defect": "Al on Be's site"}, "method": {"name": "HSE06 supercell at one k-point, with the atoms held where r²SCAN left them after a search in PBEsol, and corrected for its size", "program": "VASP 6.6.1, with our DFT code for the band gap and the permittivities, and pydefect 0.10.1 for the correction", "known_error": "Twenty donors' levels were 0.13 eV from measured ones on average, but the eight deeper than 0.1 eV were 0.3 off and the worst 1.2."}, "notes": ["Charges from +1 to −1 were calculated, in a supercell of 48 atoms whose images lie 10.5 Å apart. There, at one mean-value k-point, away from Γ, VASP relaxed eight defect structures with PBEsol, and then, with r²SCAN, the best at each charge that the defect held. A relaxation stops, often at its first step in the second functional, once it is predicted to gain under 4 meV more in the first or 8 meV in the second, and that gain is counted. One that runs out of steps may have up to 50 meV left. The size correction (after Kumagai and Oba) uses a static permittivity of 13.2 to 13.3 by axis.", "Only the nearest neighbours are listed, so longer bonds may be left out.", "A shallow level's depth isn't the hybrid's own, since the model takes its mass and permittivity from the study in r²SCAN.", "The remaining notes are on the crystal's structure and ground state.", "With spin–orbit coupling a gap in r²SCAN is usually too narrow, so it needn't be nearer the real one than the gap without."], "caution": "Some of these results are doubtful; see the notes after them.", "structure": {"cell": {"a": 5.613, "c": 11.295}, "sites": [["Be", "4a", 0, 0, 0], ["Sn", "4b", 0, 0, 0.5], ["As", "8d", 0.1974, 0.25, 0.125]], "relaxed_in": "r²SCAN", "starting_structure": "a calculated one from the Materials Project"}, "values": {"host_band_gap_eV": 1.33, "stable_charges": [1, 0], "transition_levels": [{"charges": "+1/0", "above_valence_band_eV": 1.31, "below_conduction_band_eV": 0.03, "kind": "shallow donor"}]}, "ground_state": {"method": "r²SCAN", "program": "our DFT code", "energy_above_hull_meV_per_atom": 0, "magnetic_order": "none"}, "notes_on_the_results": {"notes": ["VASP then ran HSE06 on two of the defect's structures and on the perfect cell, with the atoms held. Those are the states that were stable in r²SCAN or might become so, and the hybrid hasn't tested any other charge. The valence-band top is the perfect cell's highest level, moved by r²SCAN's step from its k-point to the true top, and the gap of 1.3 eV is HSE06's by our DFT code. These values leave out spin–orbit coupling, which narrows the ground state's gap by 0.11 eV.", "As the Fermi level rises through the gap, the defect's charge goes from +1 to 0. (+1/0) is shallow: no deeper state of its electron was found, and a hydrogen-like model with a calculated band mass of 0.33 free-electron masses binds it by roughly 0.025 eV. No negative state was found to be stable in the gap.", "Counting from the valence-band top, the study from r²SCAN's energies, in the same gap, has (+1/0) shallow, about 0.025 eV from the conduction-band bottom by a hydrogen-like model.", "At a charge of +1, it has 4 As at 2.43 Å, where Be had 4 As at 2.28 Å.", "In HSE06 some of the charge is in a band at a charge of 0, so that state is left out.", "At a charge of −1 the extra electrons spread widely from each of the search's usual starting structures that settled in PBEsol, whose conduction band lies too low. So four distorted starting structures were relaxed again at a k-point where that band lies 0.56 eV higher. None gave a settled structure with those electrons localised in the gap. A DX centre isn't ruled out.", "These further numbers aren't settled. A state at a charge of 0 isn't counted, since some of the charge is in a band. If it is counted, then by HSE06's own states, at +1 and 0, (+1/0) lies 0.17 eV below the conduction-band bottom. The energy of so spread an electron depends on the cell. At its one k-point, the perfect crystal's lowest empty level lies 0.14 eV above the conduction-band bottom, and the electron gains up to 0.12 eV by exchange with itself.", "The remaining notes are on the crystal's structure and ground state.", "At its size, the gap in r²SCAN is typically 20 to 40% too narrow, by our tests, and can be under half the real one."]}, "run_times": {"this_property": ["Our DFT code, r²SCAN single point (8 atoms, 75 k-points): 9 s on 4 vCPUs (Intel Xeon Platinum 8375C).", "Our DFT code, HSE06 single point with band energies, 2 runs (8 atoms, 75 k-points, bands at 1 k-point): 29 s each on 16 vCPUs.", "Our DFT code, r²SCAN single point with band energies (8 atoms, 5×5×5 k-mesh, bands at 4 k-points): 6 s on 4 vCPUs (AMD EPYC).", "Our DFT code, r²SCAN DFPT Γ-point phonons, permittivity and Born charges with their ground state (8 atoms, 147 k-points, 8×8×8 k-mesh for the density and further k-points of its own for the field's response): 5.8 min on 4 vCPUs (Intel Xeon Platinum 8375C).", "pydefect, finite-size charge corrections, 8 runs: 2 to 3 s each on 4 vCPUs (AMD EPYC), summing to 20 s.", "Its runs, timed or not, include those on the perfect crystal, and the semilocal search for the defect's structures."]}}